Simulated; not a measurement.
{"formula": "BiTiRuO6", "space_group": "P312", "property": "magnetic ground state among collinear orders", "method": {"name": "r²SCAN", "program": "dft", "known_error": "On insulators without a U in our tests, it told rightly whether a magnet has a net moment or is an antiferromagnet in 124 of 135, missed measured ordered moments by 0.4 μB on average, and gave an order to 9 of 22 that really have none. Its competing phases and elements may have used one too. Put on one zero, their energies agreed within 0.13 meV per atom in nine of ten, but about one magnetic run in fifty ended in another state."}, "notes": ["The moments are spins alone, and a site's is that within a sphere whose radius is about 0.4 of its atom's shortest bond. That holds only a third to three quarters of a 4d or 5d ion's spin.", "The values with spin–orbit coupling rest on a further run, with no atom moved and the spins started along c. All the others leave it out.", "The ground state's two gaps alone don't show whether spin–orbit coupling has inverted the bands.", "With spin–orbit coupling a gap in r²SCAN is usually too narrow, unless the bands are inverted, so it needn't be nearer the real one than the gap without.", "The magnetic orders were compared without spin–orbit coupling, which is strong on Ru, and can change which is lowest."], "caution": "Some of these results are doubtful; see the notes after them.", "structure": {"cell": {"a": 5.147, "c": 4.957}, "sites": [["Bi", "1a", 0, 0, 0], ["Ti", "1d", "1/3", "2/3", 0.5], ["Ru", "1f", "2/3", "1/3", 0.5], ["O", "6l", 0.3692, 0.0012, 0.2837]], "relaxed_in": "r²SCAN", "starting_structure": "a calculated one, made by putting other elements into a structure from the Materials Project or the Crystallography Open Database and relaxing it with the learned potential PET-OMat"}, "values": {"magnetic_order": "antiferromagnetic", "kind_of_order_is_decided_in_this_method": true, "net_moment_μB_per_formula_unit": 0.0, "site_moments_μB": {"Ru": [1.54, -1.54], "O": [0.11, -0.11]}, "with_spin_orbit": {"sizes_of_spin_moments_μB": {"Ru": 1.52}}, "without_it_on_the_same_k_points": {"sizes_of_spin_moments_μB": {"Ru": 1.54}}, "list_of_orders": [{"order": "the ground state's order (spins opposed in all of the Ru–Ru pairs at 4.96 Å and 2/3 at 5.15 Å)", "energy_meV_per_magnetic_atom": -36}, {"order": "spins opposed in all of the Ru–Ru pairs at 4.96 Å and none at 5.15 Å", "energy_meV_per_magnetic_atom": -32}, {"order": "spins opposed in half of the Ru–Ru pairs at 4.96 Å and 2/3 at 5.15 Å", "energy_meV_per_magnetic_atom": -29}, {"order": "spins opposed in none of the Ru–Ru pairs at 4.96 Å and 2/3 at 5.15 Å", "energy_meV_per_magnetic_atom": -26}, {"order": "parallel spins", "energy_meV_per_magnetic_atom": 0}]}, "ground_state": {"method": "r²SCAN", "program": "dft", "energy_above_hull_meV_per_atom": 0}, "notes_on_the_results": {"notes": ["By their coarse meshes of k-points, the list's energies can be several meV off.", "Spins are opposed in all of the Ru–Ru pairs at 4.96 Å and in 2/3 at 5.15 Å. The spins form alternating (101) layers, 3.3 Å apart.", "This is the lowest state found from six collinear starts. The list's distances and energies, per Ru, are from rougher runs with fewer k-points, on the structure relaxed from parallel spins. With the full k-points, and relaxed only where that promised a gain, this state lies 36 meV per Ru below parallel spins. Relaxing this order promised next to no gain, so its structure is the one to which the parallel start relaxed. The list leaves out the state without moments, which lies at +842.", "Without a U, the gap in r²SCAN of a compound with moments on an open d shell can be several times too narrow."]}}